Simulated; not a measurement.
{"formula": "C12H8Cl3NO2S", "space_group": "P-1", "property": "spin–orbit splittings at the band edges", "method": {"name": "r²SCAN with spin–orbit coupling", "program": "dft", "known_error": "In our tests on 11 semiconductors with no atom heavier than tellurium, r²SCAN's split-off energies were typically 5% under the measured ones (in Carrier and Wei, arXiv:cond-mat/0403409), while its gaps are usually too narrow, and its spin splittings have had only one test against measurement (Sakano et al., arXiv:1205.3005)."}, "notes": ["The bands, and so the gap, were made self-consistent with spin–orbit coupling, with no atom moved.", "The crystal has an inversion, which with time reversal keeps every level twofold, so no band's spins are split.", "Coordinates of k are in the reciprocal axes of the conventional cell.", "The remaining notes are on the crystal's structure and ground state.", "In a crystal of molecules, the gap in r²SCAN+rVV10 was typically 35 to 45% narrower than by G₀W₀ in our tests."], "values": {"r²SCAN_gap_without_the_coupling_eV": 3.96, "r²SCAN_gap_with_the_coupling_eV": 3.96, "valence_top_at": "zone-boundary point k = (0, 0, 0.5)", "conduction_bottom_at": "zone-boundary point k = (0.5, 0, 0)", "valence_spin_splitting_meV": 0, "valence_spin_splitting_coefficient_α_eV_Å": 0, "conduction_spin_splitting_meV": 0, "conduction_spin_splitting_coefficient_α_eV_Å": 0}, "structure": {"cell": {"a": 6.258, "b": 10.228, "c": 11.288, "alpha": 68.95, "beta": 78.7, "gamma": 77.91}, "sites": [["C", "2i", 0.0128, 0.2929, 0.0126], ["C", "2i", 0.0379, 0.7624, 0.1706], ["C", "2i", 0.0434, 0.9616, 0.6485], ["C", "2i", 0.064, 0.2995, 0.3263], ["C", "2i", 0.0917, 0.7736, 0.0425], ["C", "2i", 0.1237, 0.3177, 0.7552], ["C", "2i", 0.1528, 0.7268, 0.6341], ["C", "2i", 0.1725, 0.0655, 0.3144], ["C", "2i", 0.1765, 0.3711, 0.9377], ["C", "2i", 0.2061, 0.8565, 0.6231], ["C", "2i", 0.2281, 0.1955, 0.2995], ["C", "2i", 0.2337, 0.3847, 0.8084], ["H", "2i", 0.0346, 0.7156, 0.8879], ["H", "2i", 0.0834, 0.064, 0.6365], ["H", "2i", 0.1246, 0.8119, 0.2128], ["H", "2i", 0.1063, 0.4011, 0.3152], ["H", "2i", 0.2614, 0.4231, 0.9788], ["H", "2i", 0.3236, 0.5998, 0.5229], ["H", "2i", 0.3749, 0.8758, 0.591], ["H", "2i", 0.3952, 0.2172, 0.2657], ["O", "2i", 0.3948, 0.588, 0.3479], ["O", "2i", 0.4963, 0.5498, 0.8024], ["N", "2i", 0.324, 0.6226, 0.6038], ["S", "2i", 0.4371, 0.4919, 0.7169], ["Cl", "2i", 0.1774, 0.3355, 0.5945], ["Cl", "2i", 0.2949, 0.8725, 0.951], ["Cl", "2i", 0.379, 0.9312, 0.2906]], "relaxed_in": "r²SCAN+rVV10", "starting_structure": "a measured one from the Crystallography Open Database"}, "ground_state": {"method": "r²SCAN+rVV10", "program": "dft", "energy_above_hull_meV_per_atom": 303, "magnetic_order": "none"}, "notes_on_the_results": {"notes": ["Without the coupling, neither edge is a threefold level that lies clear of the other bands, so no split-off energy is given.", "The remaining notes are on the crystal's structure and ground state.", "Its volume ends 8% smaller than in the measured structure from which it began. The calculation leaves out thermal and zero-point expansion."]}, "run_times": {"this_property": ["r²SCAN single point, 2 runs (54 atoms): 7 s (16 k-points) and 36 s (72 k-points) on 16 vCPUs.", "r²SCAN single point with band energies, 2 runs (54 atoms, 16 k-points): 23 s (bands at 82 k-points) and 39 s (bands at 61 k-points) on 16 vCPUs.", "r²SCAN+SOC single point with band energies (54 atoms, 16 k-points, with a search for the band edges over many further k-points): 56 s on 16 vCPUs (Intel Xeon).", "Together these used 43 vCPU-minutes."]}}